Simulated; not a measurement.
{"formula": "RbVO2(SO4)·3H2O", "space_group": "P2_1", "property": "piezoelectric response", "method": {"name": "r²SCAN, from the Berry phases and stresses of strained cells, the Born charges and the vibrations at Γ, at 0 K", "program": "dft", "known_error": "In our tests of r²SCAN on three crystals like wurtzite, d₃₃ was 2 to 20% from the measured one, and a soft crystal's coefficients, or those whose electrons' and atoms' parts largely cancel, can be much further off."}, "notes": ["The H nuclei's zero-point motion is left out, and can change the response greatly where a hydrogen bond is short or a group of atoms turns easily.", "The coefficients are the independent ones of one domain, in Voigt's notation, with x along a and y in the plane of a and b. e is for a held strain, and d for a free crystal. Both change sign in the inverted crystal.", "The remaining notes are on the crystal's structure and ground state.", "In a chromate or an alkali metal's vanadate, the gap in r²SCAN can be too wide, as four were by 15 to 23% in our tests."], "values": {"largest_longitudinal_e_C_per_m2": 0.27, "largest_longitudinal_d_pC_per_N": 6.4, "largest_shear_d_pC_per_N": 11.8, "size_of_hydrostatic_d_pC_per_N": 5.8, "largest_longitudinal_g_mV_m_per_N": 122, "largest_thickness_coupling_k2_percent": 2.8, "largest_shear_thickness_coupling_k2_percent": 4.1, "largest_clamped_film_e31f_C_per_m2": 0.22, "largest_harvesting_figure_GPa": 1.0, "e_C_per_m2": {"e14": 0.04, "e16": -0.16, "e21": -0.03, "e22": -0.18, "e23": -0.21, "e25": 0.06, "e34": -0.08, "e36": 0.14}, "d_pC_per_N": {"d14": 2.0, "d16": -8.6, "d21": 1.0, "d22": -2.5, "d23": -4.3, "d25": 4.3, "d34": -5.0, "d36": 7.3}, "elastic_constants_GPa": {"C11": 142, "C12": 14.7, "C13": 25.1, "C22": 44.5, "C23": 17.9, "C33": 49.3, "C44": 12.8, "C55": 17.5, "C66": 17.7, "C15": -5.3, "C25": -2.3, "C35": 4.0, "C46": -1.8}}, "structure": {"cell": {"a": 6.217, "b": 9.854, "c": 6.709, "beta": 108.01}, "sites": [["Rb", "2a", 0.1933, -0.0026, 0.1858], ["V", "2a", 0.1196, 0.3441, 0.3781], ["H", "2a", 0.0259, 0.11, 0.6513], ["H", "2a", 0.191, 0.612, 0.2665], ["H", "2a", 0.2755, 0.5536, 0.6914], ["H", "2a", 0.3176, 0.4204, 0.8173], ["H", "2a", 0.3909, 0.688, 0.0752], ["H", "2a", 0.4663, 0.1974, 0.6925], ["S", "2a", 0.4182, 0.8482, 0.7333], ["O", "2a", 0.0427, 0.2898, 0.1408], ["O", "2a", 0.066, 0.5547, 0.2842], ["O", "2a", 0.1785, 0.2055, 0.5218], ["O", "2a", 0.1829, 0.8759, 0.589], ["O", "2a", 0.2202, 0.4607, 0.6883], ["O", "2a", 0.38, 0.7091, 0.2129], ["O", "2a", 0.4374, 0.3908, 0.3995], ["O", "2a", 0.4447, 0.7032, 0.7822], ["O", "2a", 0.4672, 0.9322, 0.9198]], "relaxed_in": "r²SCAN", "starting_structure": "a calculated one from the Materials Project"}, "ground_state": {"method": "r²SCAN", "program": "dft", "energy_above_hull_meV_per_atom": 4, "magnetic_order": "none"}, "notes_on_the_results": {"notes": ["The longitudinal e is largest in size along (x, y, z) = (−0.50, 0.69, 0.52), at −0.27 C/m². Of that, −0.10 comes from the electrons with the atoms held, and −0.17 from the atoms' shifts, to which the vibration at 288 cm⁻¹ (68% O and 28% V, by kinetic energy) gives −0.11.", "A plate's most nearly longitudinal thickness vibration has a coupling k² of up to 2.8%, with the plate's normal along (x, y, z) = (−0.27, 0.76, 0.59). Along it, the static permittivity with the cell held is 5.3, and the stiffness against stretching is 48 GPa. A shear thickness vibration's k² is up to 4.1%, with the normal along (x, y, z) = (−0.72, 0.00, 0.69). Its motion is along (x, y, z) = (0.00, 1.00, 0.00), with an e of 0.21 C/m² in size and a stiffness at zero field of 17.2 GPa. The static permittivity along that normal is 6.6.", "In a film that its substrate holds in the plane, the transverse coefficient e₃₁,f, which is the charge on its faces for a stretch in the plane, is up to 0.22 C/m² in size, with the film's normal along (x, y, z) = (−0.30, 0.61, 0.73). With that normal, e₃₁,f is +0.22 C/m² for a stretch along (x, y, z) = (0.88, 0.48, −0.04), against 0.00 for one across that. Of the +0.22, +0.05 comes from the electrons with the atoms held, and +0.17 from the atoms' shifts, to which the vibration at 288 cm⁻¹ (68% O and 28% V, by kinetic energy) gives +0.10. The harvesting figure e₃₁,f²/ε is up to 1.00 GPa, with the normal along (x, y, z) = (−0.28, 0.61, 0.74), where the film's relative permittivity is 5.5.", "In size, the largest longitudinal d is 6.4 pC/N, along (x, y, z) = (−0.52, 0.63, 0.58). The largest voltage coefficient g of a plate with electrodes on its faces, which is d over the free crystal's permittivity, both along its normal, is 122 mV m/N, along (x, y, z) = (−0.41, 0.66, 0.63). The largest shear coefficient of any cut is 11.8 pC/N in size, with the field along (x, y, z) = (−0.83, 0.00, 0.56), and the shear in a plane that contains the field. The hydrostatic coefficient, which is the polarisation that an equal pressure on all sides gives, is 5.8 pC/N in size. For a field along the polar axis, in whichever sense gives the larger result, the least of the three principal strain coefficients is −1.8 pC/N."]}, "run_times": {"this_property": ["r²SCAN DFPT Γ-point phonons, permittivity and Born charges with their ground state (36 atoms, 24 k-points, further k-points of its own for the field's response): 2.6 min on 16 vCPUs (Intel Xeon).", "r²SCAN single point with Berry-phase polarisation, 9 runs (36 atoms, 48 k-points): 13 to 37 s each on 16 vCPUs (Intel Xeon), summing to 3.2 min.", "Together these used 94 vCPU-minutes."]}}